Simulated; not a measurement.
{"formula": "ZnZr2F11", "space_group": "C2/c", "property": "lattice thermal conductivity", "of": {"temperature_K": 300}, "method": {"name": "harmonic phonons by finite displacements in r²SCAN", "program": "Our DFT code for the forces and phonopy 4.13 for the interpolation, with our own scripts for the force constants and sums", "known_error": "In our tests of r²SCAN, 11 of 136 crystals with a measured structure had an imaginary mode, and in 7 crystals whose lowest mode was at 20i to 73i cm⁻¹, VASP's lay within 9 cm⁻¹ of it."}, "notes": ["The remaining notes are on the crystal's structure and ground state.", "Where the moments lie on non-metals, the gap in r²SCAN can be far narrower than a hybrid functional's.", "r²SCAN can choose the wrong magnetic order, or give one to a crystal that really has none."], "caution": "Some of these results are doubtful; see the notes after them.", "values": {"conductivity_W_per_m_K": null}, "structure": {"cell": {"a": 12.996, "b": 8.097, "c": 9.438, "beta": 130.07}, "sites": [["Zn", "4e", 0, 0.1254, 0.25], ["Zr", "8f", 0.2421, 0.3551, 0.2123], ["F", "4c", 0.25, 0.25, 0], ["F", "8f", 0.0812, 0.0596, 0.7024], ["F", "8f", 0.0801, 0.2868, 0.1834], ["F", "8f", 0.1041, 0.4208, 0.9441], ["F", "8f", 0.1694, 0.1215, 0.5165], ["F", "8f", 0.2063, 0.3907, 0.7223]], "relaxed_in": "r²SCAN", "starting_structure": "a calculated one from the Alexandria database"}, "ground_state": {"method": "r²SCAN", "program": "our DFT code", "energy_above_hull_meV_per_atom": 80, "magnetic_order": "ferromagnetic", "kind_of_order_is_decided_in_this_method": false}, "notes_on_the_results": {"notes": ["No conductivity was calculated, since the Boltzmann equation needs every phonon to be real.", "There are imaginary modes at 2 of the 6 wavevectors that were calculated. The lowest calculated mode is 28i cm⁻¹ at Γ. It has 92% of its kinetic energy on F. F moves furthest. So the crystal would distort at 0 K, unless zero-point motion prevents it. Heat can make such a structure stable, which harmonic phonons can't show.", "The remaining notes are on the crystal's structure and ground state.", "The magnetic order is undecided, since the lowest states are too close to rank with confidence."]}, "run_times": {"this_property": ["Our DFT code, r²SCAN single point, 199 runs (spin-polarised): from 41 s (28 atoms, 192 k-points) to 10 min (56 atoms, 96 k-points) on 16 vCPUs, summing to 11 h.", "Our DFT code, PBEsol single point (28 atoms, 3×3×3 k-mesh, spin-polarised): 15 s on 4 vCPUs (AMD EPYC).", "Our DFT code, PBEsol single point, 2 runs (28 atoms, spin-polarised): 26 s (100 k-points) and 27 s (128 k-points) on 16 vCPUs (Intel Xeon).", "Our DFT code, PBEsol relaxation (28 atoms, 45 k-points, spin-polarised, 8 steps): 45 s on 16 vCPUs (Intel Xeon).", "Our DFT code, PBEsol single point with band energies, 3 runs (28 atoms, 100 k-points, spin-polarised): from 21 s (bands at 45 k-points) to 50 s (bands at 87 k-points) on 16 vCPUs (Intel Xeon), summing to 1.8 min.", "Our DFT code, PBEsol DFPT permittivity and Born charges with their ground state (28 atoms, 100 k-points, further k-points of its own for the field's response, spin-polarised): 2.0 min on 16 vCPUs (Intel Xeon).", "phonopy, phonon spectrum and thermal properties from given force constants (28 atoms): 15 s on 4 vCPUs (AMD EPYC).", "phonopy, phonon density of states from given force constants (28 atoms): 6 s on 4 vCPUs (AMD EPYC).", "Together these used 174 vCPU-hours."]}}